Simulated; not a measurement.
{"formula": "Mg4RhIrGe2", "space_group": "P-6m2", "property": "Bader charges", "method": {"name": "r²SCAN, with Bader's analysis of the density", "program": "our DFT code", "known_error": "In our tests on over 100 crystals, our DFT code's and VASP's mean charges of an element differed by 0.01 e in the median, and by about 0.3 e at most, in perchlorates, where our DFT code's match a calculation with all the electrons."}, "notes": ["Sites are numbered by element in the order of the structure's list, and are given only where an element's atoms differ by 0.05 e or more.", "A Bader charge is not an oxidation state: in a salt it's usually smaller, and in an alloy it also counts how the atoms share the space.", "Our own script averages the atoms' charges, and gives any maximum of the density on a bond between two like atoms of a non-metal or metalloid to those atoms.", "Electrons between the atoms, as in an electride, count as an atom's unless the density has a maximum there.", "The values leave out spin–orbit coupling."], "values": {"mean_charges_e": {"Mg": 1.54, "Rh": -2.47, "Ir": -2.89, "Ge": -0.41}, "charges_of_unlike_sites_e": {"Ge1": -0.59, "Ge2": -0.24}, "mean_basin_volumes_Å3": {"Mg": 6.4, "Rh": 33.0, "Ir": 36.0, "Ge": 21.8}}, "structure": {"cell": {"a": 4.271, "c": 8.757}, "sites": [["Mg", "2g", 0, 0, 0.3335], ["Mg", "2h", "1/3", "2/3", 0.1679], ["Rh", "1a", 0, 0, 0], ["Ir", "1d", "1/3", "2/3", 0.5], ["Ge", "1e", "2/3", "1/3", 0], ["Ge", "1f", "2/3", "1/3", 0.5]], "relaxed_in": "r²SCAN", "starting_structure": "a calculated one from the Open Quantum Materials Database"}, "ground_state": {"method": "r²SCAN", "program": "our DFT code", "energy_above_hull_meV_per_atom": 1, "magnetic_order": "none"}, "run_times": {"this_property": ["Our DFT code, r²SCAN single point with Bader charges (8 atoms, 864 k-points): 24 s on 4 vCPUs (AMD EPYC)."]}}